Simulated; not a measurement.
{"formula": "NbV2Sn", "space_group": "P4/mmm", "property": "relaxed structure and formation energy", "method": {"name": "r²SCAN", "program": "dft", "known_error": "On magnetic metals in our tests, it missed measured formation enthalpies by 0.08 eV per atom and volumes by 2% on average. Its competing phases and elements may have used any of our builds. Put on one zero, their energies agreed within 0.13 meV per atom in nine of ten, but about one magnetic run in fifty ended in another state."}, "notes": ["A learned potential took the relaxation's first steps, and DFT finished it. No distortion of lower symmetry was looked for, except any that an order of spins or orbitals brings, so the crystal may be unstable against one.", "The values with spin–orbit coupling rest on a further run, with no atom moved and the spins started along c. All the others leave it out.", "The hull is built from a list of measured and predicted phases of these elements, in the same method. Most of those were relaxed by a learned potential and then loosely by DFT, which in a few left the potential's cell as it was.", "In our tests the cohesive energies of 22 transition metals missed by 0.4 eV per atom on average, and a compound carries its elements' errors in proportion.", "The states at the Fermi level are averaged over about 0.1 eV.", "The formation energy is relative to bcc Nb, bcc V and grey Sn.", "Our list of phases has no other structure of this formula, so none was compared.", "r²SCAN puts grey tin, the reference for Sn, about 0.1 eV per atom too far below white tin, the metal (against the real difference in Mehl et al., arXiv:2010.07168). So a metal's formation energy can be about 0.1 eV too high for each Sn atom, as our fit to measured intermetallics also finds, with a wide scatter. That changes its energy above the hull only where elemental Sn is a competing phase.", "r²SCAN can give a metal moments that are too large, or that the real one lacks, and can choose the wrong order."], "values": {"formation_energy_eV_per_atom": -0.138, "energy_above_hull_meV_per_atom": 35, "cohesive_energy_eV_per_atom": 4.9, "band_gap_eV": 0.0, "states_at_fermi_level_per_eV_per_atom": 0.76, "unenhanced_sommerfeld_coefficient_mJ_per_K2_per_mol_of_atoms": 1.8, "density_g_per_cm3": 7.86, "volume_Å3_per_atom": 16.55, "magnetic_order": "antiferromagnetic", "kind_of_order_is_decided_in_this_method": true, "net_moment_μB_per_formula_unit": 0.0, "formation_energy_with_spin_orbit_eV_per_atom": -0.138, "band_gap_with_spin_orbit_eV": 0.0, "states_at_fermi_level_with_spin_orbit_per_eV_per_atom": 0.77, "dimensions_of_bonding": 3, "is_polar": false, "nearest_neighbours_Å": {"Nb–V": 2.79, "V–Sn": 2.79}, "neighbours": {"Nb": "8 V at 2.79 Å, 4 Sn at 3.08 Å and 2 Nb at 3.48 Å", "V": "4 Nb at 2.79 Å, 4 Sn at 2.79 Å and 4 V at 3.08 Å", "Sn": "8 V at 2.79 Å and 4 Nb at 3.08 Å"}, "shortest_distances_of_other_pairs_Å": {"Sn–Sn": 3.48}, "lowest_mixture_of_other_formulas": [{"formula": "V3Sn", "space_group": "Pm-3n", "share_of_atoms": 0.667, "formation_energy_eV_per_atom": -0.147, "structure_is_from": "the Materials Project"}, {"formula": "Nb3Sn", "space_group": "Pm-3n", "share_of_atoms": 0.333, "formation_energy_eV_per_atom": -0.226, "structure_is_from": "the Materials Project"}], "energy_above_that_mixture_meV_per_atom": 35}, "structure": {"cell": {"a": 4.363, "c": 3.479}, "sites": [["Nb", "1a", 0, 0, 0], ["V", "2e", 0, 0.5, 0.5], ["Sn", "1c", 0.5, 0.5, 0]], "relaxed_in": "r²SCAN", "before_relaxation": {"source": "a calculated one from the Alexandria database", "space_group": "P4/mmm", "cell": {"a": 4.327, "c": 3.513}, "sites": [["Nb", "1a", 0, 0, 0], ["V", "2e", 0, 0.5, 0.5], ["Sn", "1c", 0.5, 0.5, 0]]}}, "run_times": {"relaxation_and_ground_state": ["The learned potential PET-OMat, first guess at the structure, which DFT may not use (4 atoms): 9 s on 4 vCPUs (AMD EPYC).", "r²SCAN single point, 12 runs: from 8 s (4 atoms, 448 k-points, light settings) to 67 s (8 atoms, 640 k-points, spin-polarised) on 4 vCPUs (Intel Xeon), summing to 4.6 min.", "r²SCAN relaxation, 2 runs (4 atoms, 588 k-points, spin-polarised, 5 steps): 28 to 30 s each on 4 vCPUs (Intel Xeon).", "r²SCAN relaxation, 4 runs (spin-polarised): from 17 s (8 atoms, 294 k-points, 5 steps) to 19 s (4 atoms, 3,146 k-points, 5 steps) on 16 vCPUs (Intel Xeon), summing to 71 s.", "r²SCAN single point with band energies (8 atoms, 640 k-points, bands at 160 k-points, spin-polarised): 10 s on 16 vCPUs (AMD EPYC).", "r²SCAN single point with density of states (8 atoms, 245 k-points, 1,960-point k-mesh for the density of states, spin-polarised): 8 s on 16 vCPUs (AMD EPYC).", "r²SCAN+SOC single point with density of states (8 atoms, 245 k-points, 1,960-point k-mesh for the density of states): 51 s on 16 vCPUs (Intel Xeon).", "Together these used 60 vCPU-minutes."]}}